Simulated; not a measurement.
{"formula": "RbCu2VS4", "space_group": "Ama2", "property": "the paramagnet's gap, local moments and mass enhancement, from its d electrons' repulsion", "method": {"name": "DFT+DMFT, starting from the crystal as relaxed in r²SCAN", "program": "w2dynamics 1.1.5; Quantum ESPRESSO 7.5; TRIQS 4.0.2", "settings": {"double_counting": "fixed", "bands": "pbesol", "kelvin": 600, "anion_u": true}, "run_in": "PBEsol+DMFT at 600 K with a fixed double counting", "by_quantity": ["band gap: PBEsol+DMFT at 600 K with a fixed double counting, paramagnetic"], "in_general": "Dynamical mean-field theory solves open d shells' density–density repulsion by quantum Monte Carlo, without magnetic order, spin–orbit coupling or correlations between atoms. It starts from DFT, with a fixed U lowering anions' p levels. U is from linear response (±0.5 eV), and J 70% of the atom's. Gaps are mostly within 1 eV of measurement (Fe₂O₃'s is nearly doubled), γ within about threefold. Some Mott insulators stay metallic. This calculation starts from PBEsol's bands. In our tests its gaps on r²SCAN's and PBEsol's bands differed by up to about 0.8 eV, either way. On r²SCAN's its γ was lower in 9 of 10 metals, typically by 15%, and so further below measurement in 8. On r²SCAN's bands over a third of the high-spin oxides of Mn, Fe and Co didn't settle, and so got no values. On PBEsol's, the fluoride MnF₂'s gap is 2 to 4 eV too narrow. Quantum ESPRESSO gives the bands and U. TRIQS gives the orbitals and lattice sums, and w2dynamics the Monte Carlo, which TRIQS repeats. Our own scripts run the loop, fit the self-energy, and derive gaps, masses and γ.", "caveats": ["A broad band may give none, though it holds many states. The gap is found from a self-energy that is continued from imaginary frequencies, so gaps that differ by under about 0.4 eV may differ only by noise.", "Hund's coupling, the double counting and the use of a U on anions were chosen here to suit measured gaps, masses and heat capacities, perhaps including this crystal's."]}, "values": {"paramagnet's_state_by_DMFT_(insulator_semimetal_bad_metal_damped_metal_or_Fermi_liquid)": "insulator", "paramagnet's_gap_by_DMFT_in_eV": 0.9, "magnetic_ions'_share_of_the_states_at_the_poorer_edge_of_the_gap_by_DMFT_taken_as_0_if_there_is_no_gap_or_a_wide_band_sets_it_in_%": 0, "mass_enhancement_by_DMFT": null, "electronic_heat_capacity_coefficient_γ_by_DMFT_per_formula_unit_in_mJ/(mol_K²)": null, "paramagnet's_largest_lasting_local_moment_along_one_axis_by_DMFT_in_μB": 0.1, "largest_instantaneous_local_moment_along_one_axis_by_DMFT_in_μB": 1.74}, "structure": {"cell": {"a": 7.404, "b": 18.397, "c": 5.391}, "sites": [["Rb", "4b", 0.25, 0.1826, 0], ["Cu", "4a", 0, 0, 0.2629], ["Cu", "4b", 0.25, 0.396, 0.2464], ["V", "4b", 0.25, 0.3934, 0.7468], ["S", "4b", 0.25, 0.2991, 0.5096], ["S", "4b", 0.25, 0.4927, 0.5137], ["S", "8c", 0.0095, 0.3942, 0.9814]], "relaxed_in": "r²SCAN", "starting_structure": "a measured one from the Crystallography Open Database"}, "notes_on_the_results": {"notes": ["DFT+DMFT of the paramagnet at 600 K, by w2dynamics and TRIQS on Quantum ESPRESSO's PBEsol bands without spin. The p levels are lowered by a fixed U, from linear response in other compounds: 3 eV on S. The d shells have U from linear response and J at 70% of the free atom's: 4.8 and 0.64 eV for V. Those of Cu1 and Cu2 have too few states just above or just below the Fermi level to count as open, and were left as bands. The double counting is fixed at the bands' own d counts, which holds the shells near those, in place of the density's feedback.", "The paramagnet is an insulator, with a gap of 0.9 eV, where the bands have a gap of 1.1 eV. In their nearest 0.5 eV, the main bodies of states are 5% V d on the filled side and 62% V d on the empty one.", "V's d shell holds 3.77 electrons with its share of the bonds (3.79 in the bands), and that number fluctuates by ±0.99. Electrons in each orbital (x lies along a, and z at right angles to a and b): e (dxy) 0.62; e (dz²) 0.67; t₂ 0.80; t₂ (dxz) 0.81; t₂ 0.86.", "V's moment is 1.74 μB at any instant, as a root mean square along one axis, and 0.08 μB of that lasts rather than being screened. Its d states peak at about −2.1, +0.7 and +1.3 eV from the middle of the gap. Peaks that lie over 1 eV away are rough, and may merge. A broad band may give none, though it holds many states. The gap is found from a self-energy that is continued from imaginary frequencies, so gaps that differ by under about 0.4 eV may differ only by noise."]}, "run_times": {"this_calculation": ["Quantum ESPRESSO, DFPT@PBEsol linear-response Hubbard U with its ground state (16 atoms, 1 perturbed atom, coarse k- and q-meshes): 46 min on 16 vCPUs (AMD EPYC)."]}}